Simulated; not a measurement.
{"formula": "Ti5Mo2Rh", "space_group": "Pbam", "property": "plasma frequency and Fermi velocity", "method": {"name": "r²SCAN", "program": "The DFT code and BoltzTraP2 26.3.1", "known_error": "In our tests on 28 metals, its plasma frequencies missed the measured ones by 13% in the median and were mostly too high, most of all in the magnets Fe and FeSn, at 1.7 and 2.6 times the measured."}, "notes": ["BoltzTraP2 interpolated the bands from 2445 irreducible k-points. The sums over the Fermi surface are at 300 K, without spin–orbit coupling. The plasma frequency is Drude's, unscreened. All electrons are taken to have one mean free path λ, which isn't calculated. Correlations that make electrons heavier are left out.", "These are the figures of the magnetic order that is given, and can change much with that order.", "The remaining notes are on the crystal's structure and ground state.", "r²SCAN can give a metal moments that are too large, or that the real one lacks, and can choose the wrong order."], "values": {"plasma_frequency_eV": 2.72, "rms_fermi_velocity_1e5_m_per_s": 2.47, "resistivity_times_mean_free_path_1e-16_ohm_m2": 18.7, "lowest_plasma_frequency_eV": 2.61, "highest_plasma_frequency_eV": 2.81, "resistivity_times_mean_free_path_along_best_axis_1e-16_ohm_m2": 17.2, "resistivity_times_mean_free_path_along_worst_axis_1e-16_ohm_m2": 21.1, "spin_polarisation_of_current_percent": 14}, "structure": {"cell": {"a": 5.347, "b": 10.569, "c": 4.493}, "sites": [["Ti", "2a", 0, 0, 0], ["Ti", "4g", 0.1315, 0.2614, 0], ["Ti", "4h", 0.167, 0.6111, 0.5], ["Mo", "4h", 0.1569, 0.8651, 0.5], ["Rh", "2c", 0, 0.5, 0]], "relaxed_in": "r²SCAN", "starting_structure": "a calculated one from the Alexandria database"}, "ground_state": {"method": "r²SCAN", "program": "dft", "energy_above_hull_meV_per_atom": 33, "magnetic_order": "ferromagnetic"}, "notes_on_the_results": {"notes": ["The plasma frequency is 2.81 eV along a, 2.73 along c and 2.61 along b, with a root mean square of 2.72.", "The resistivity times λ is 17.2 × 10⁻¹⁶ Ω m² along c, 18.1 along a and 21.1 along b, with a harmonic mean of 18.7.", "The mean plasma frequency is 2.06 eV for the majority spin and 1.78 eV for the minority spin, which add in squares. In these sums the two spins have 0.49 and 0.24 states per eV and atom, with root-mean-square velocities of 2.28 and 2.82 × 10⁵ m/s. With one relaxation time, the current's spin polarisation is 14%, in favour of the majority spin."]}, "run_times": {"this_property": ["r²SCAN single point with band energies, 16 runs (16 atoms, 384 k-points, spin-polarised): from 35 s (bands at 330 k-points) to 3.0 min (bands at 320 k-points) on 16 vCPUs, summing to 18 min.", "BoltzTraP2, band interpolation and Boltzmann transport, 5 runs (16 atoms, 24 bands): from 4 s (64 irreducible k-points) to 35 s (2,445 irreducible k-points) on 4 vCPUs (Intel Xeon), summing to 56 s.", "Together these used 4.8 vCPU-hours."]}}